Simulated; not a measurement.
{"formula": "KTiCl4", "space_group": "C2/c", "property": "Bader charges", "method": {"name": "r²SCAN+U+rVV10 (U = 1.4 eV on Ti), with Bader's analysis of the density", "program": "our DFT code", "known_error": "In our tests on over 100 crystals, our DFT code's and VASP's mean charges of an element differed by 0.01 e in the median, and by about 0.3 e at most, in perchlorates, where our DFT code's match a calculation with all the electrons."}, "notes": ["A Bader charge is not an oxidation state: in a salt it's usually smaller, and in an alloy it also counts how the atoms share the space.", "Our own script averages the atoms' charges, and gives any maximum of the density on a bond between two like atoms of a non-metal or metalloid to those atoms.", "The remaining notes are on the crystal's structure and ground state.", "In our tests on five chlorides and bromides, the gap in r²SCAN with a U was up to 1.5 eV too narrow.", "r²SCAN+U+rVV10 can choose the wrong magnetic order, or give one to a crystal that really has none.", "A U can give moments to a compound with one d electron that really has none, as it does the metal SrVO₃, and VO₂, whose ions really pair."], "caution": "The crystal's structure or ground state is in some doubt; see the notes after the results.", "values": {"mean_charges_e": {"K": 0.88, "Ti": 1.93, "Cl": -0.7}, "mean_basin_volumes_Å3": {"K": 21.1, "Ti": 9.6, "Cl": 31.4}}, "structure": {"cell": {"a": 9.472, "b": 13.666, "c": 6.376, "beta": 112.29}, "sites": [["K", "4e", 0, 0.2278, 0.25], ["Ti", "4e", 0, 0.5689, 0.25], ["Cl", "8f", 0.1512, 0.4364, 0.1663], ["Cl", "8f", 0.1741, 0.3151, 0.7164]], "relaxed_in": "r²SCAN+U+rVV10 (U = 1.4 eV on Ti)", "starting_structure": "a calculated one from the Alexandria database"}, "ground_state": {"method": "r²SCAN+U+rVV10", "program": "our DFT code", "energy_above_hull_meV_per_atom": 44, "magnetic_order": "ferromagnetic", "kind_of_order_is_decided_in_this_method": false}, "notes_on_the_results": {"notes": ["The basins leave out 18% of the cell, where the density is under 0.001 electrons per bohr³.", "The remaining notes are on the crystal's structure and ground state.", "The magnetic order is undecided, since the lowest states are too close to rank with confidence.", "The gap depends on the order: in r²SCAN+U+rVV10 and on the same k-points, another state, with opposed spins and no net moment, has a gap that is 0.05 eV wider."]}, "run_times": {"this_property": ["Our DFT code, r²SCAN+U+rVV10 single point with Bader charges (12 atoms, 128 k-points, spin-polarised): 37 s on 16 vCPUs (Intel Xeon)."]}}